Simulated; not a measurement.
{"formula": "Sr2GeO4", "space_group": "Pna2_1", "property": "point defect", "of": {"defect": "Li on Sr's site", "site": ["Sr", "4a", 0.2035, 0.7088, 0.142]}, "method": {"name": "DD-RSH-CAM supercell at one k-point, with the atoms held where r²SCAN left them after a search in PBEsol, and corrected for its size", "program": "VASP 6.6.1, with our DFT code for the band gap and the permittivities, and pydefect 0.10.1 for the correction", "known_error": "Four deep acceptors' levels were 0.4 to 1.2 eV deeper than measured."}, "notes": ["In our tests on nine oxides of Zn, Cd or main-group metals, DD-RSH-CAM's gap was always wider than the measured one, by 0.7 eV on average. So this gap may be too wide, and levels may lie nearer one edge or both than is given.", "The remaining notes are on the crystal's structure and ground state.", "The gap in r²SCAN is typically 20 to 30% too narrow, by our tests."], "caution": "Some of these results are doubtful; see the notes after them.", "values": {"host_band_gap_eV": 7.38, "stable_charges": [1, -1], "transition_levels": [{"charges": "+1/-1", "above_valence_band_eV": 2.27, "below_conduction_band_eV": 5.12}]}, "structure": {"cell": {"a": 14.306, "b": 5.877, "c": 9.936}, "sites": [["Sr", "4a", 0.0442, 0.2237, 0], ["Sr", "4a", 0.1209, 0.203, 0.3672], ["Sr", "4a", 0.1286, 0.728, 0.7721], ["Sr", "4a", 0.2035, 0.7088, 0.142], ["Ge", "4a", 0.0207, 0.2723, 0.6536], ["Ge", "4a", 0.2355, 0.7188, 0.486], ["O", "4a", 0.005, 0.0458, 0.7651], ["O", "4a", 0.0301, 0.4782, 0.2221], ["O", "4a", 0.0433, 0.7865, 0.0051], ["O", "4a", 0.1232, 0.82, 0.5186], ["O", "4a", 0.1364, 0.3313, 0.6134], ["O", "4a", 0.2025, 0.1444, 0.135], ["O", "4a", 0.2038, 0.4652, 0.9305], ["O", "4a", 0.2478, 0.5074, 0.3624]], "relaxed_in": "r²SCAN", "starting_structure": "a calculated one from the Materials Project"}, "ground_state": {"method": "r²SCAN", "program": "our DFT code", "energy_above_hull_meV_per_atom": 0, "magnetic_order": "none"}, "notes_on_the_results": {"notes": ["Charges from +1 to −1 were calculated, in a supercell of 112 atoms whose images lie 11.5 Å apart. There, at one mean-value k-point, away from Γ, VASP relaxed ten defect structures with PBEsol, and then, with r²SCAN, the best at each charge that the defect held. A relaxation stops, often at its first step in the second functional, once it is predicted to gain under 4 meV more in the first or 8 meV in the second, and that gain is counted. One that runs out of steps may have up to 50 meV left. The size correction (after Kumagai and Oba) uses a static permittivity of 12.1 to 13.5 by axis. Of three sites it is on the one that is lowest at a charge of −1, by 0.20 and 0.50 eV in PBEsol. Its other charges were started only there, and on another site its levels may differ. Of the four sites that Sr has, only three were calculated.", "VASP then ran DD-RSH-CAM on three of the defect's structures and on the perfect cell, with the atoms held. Those are the states that were stable in r²SCAN or might become so, and the hybrid hasn't tested any other charge. The valence-band top is the perfect cell's highest level, moved by r²SCAN's step from its k-point to the true top, and the gap of 7.4 eV is DD-RSH-CAM's by our DFT code. DD-RSH-CAM's share of exact exchange falls from 100% at short range to 31% at long range, which is the inverse of the crystal's electronic permittivity, and is half way between at 0.3 Å.", "As the Fermi level rises through the gap, the defect's charge goes from +1 to −1. (+1/−1) lies 2.27 eV above the valence-band top and 5.12 eV below the conduction-band bottom. It takes more than one electron at once (negative U), and there the charge 0 lies 0.44 eV higher.", "Counting from the valence-band top, the study from r²SCAN's energies, in HSE06's gap of 5.5 eV, has (+1/−1) at 0.85 eV. That puts (+1/−1) 4.62 eV below HSE06's conduction-band bottom.", "At a charge of −1, it has 3 O at 1.86 to 2.72 Å, where Sr had 6 O at 2.42 to 2.94 Å (of which 3 O are now 3.12 to 3.74 Å away), and lies 0.7 Å off the site. At a charge of +1, it has 5 O at 1.95 to 2.90 Å, where Sr had 6 O at 2.42 to 2.94 Å (of which 1 O is now 3.66 Å away), and lies 0.8 Å off the site, and one O atom has moved 1.3 Å off its site.", "At a charge of 0, DD-RSH-CAM leaves a force of 4.0 eV/Å, net of any in the perfect cell, on an atom of a localised state that misses being stable by 0.44 eV, so that state might gain up to some tenths of an eV by relaxing.", "Not every starting structure settled in the search for a distortion that traps a hole at a charge of −1, so a lower state at a charge of 0 may have been missed.", "Places off the site weren't searched at a charge of −1, and so small an ion may lie lower at one. This Li has no valence electron left to give once the defect's charge is −1, so at +1 the further holes are on the host's atoms, some of which may have formed a new bond. Only the nearest neighbours are listed, so longer bonds may be left out."]}, "run_times": {"this_property": ["Our DFT code, r²SCAN DFPT permittivity and Born charges with their ground state (56 atoms, 12 k-points, further k-points of its own for the field's response): 85 s on 16 vCPUs (AMD EPYC).", "Our DFT code, RPA@r²SCAN dielectric matrix at one q-point with its ground state (56 atoms, 2 k-points, 3,485 empty bands, 100 eV screening cutoff): 8.3 min on 16 vCPUs (AMD EPYC).", "Our DFT code, DD-RSH-CAM single point (56 atoms, 8 k-points): 4.7 min on 32 vCPUs (AMD EPYC).", "Our DFT code, r²SCAN single point (56 atoms, 12 k-points): 36 s on 4 vCPUs (AMD EPYC).", "Our DFT code, HSE06 single point (56 atoms, 8 k-points): 2.8 min on 32 vCPUs (AMD EPYC).", "Our DFT code, r²SCAN single point with band energies (56 atoms, 30 k-points, bands at 4 k-points): 22 s on 16 vCPUs (AMD EPYC).", "Our DFT code, r²SCAN DFPT Γ-point phonons, permittivity and Born charges with their ground state (56 atoms, 12 k-points, further k-points of its own for the field's response): 6.8 min on 16 vCPUs (AMD EPYC).", "pydefect, finite-size charge corrections, 21 runs: 2 to 3 s each on 4 vCPUs, summing to 48 s.", "Its runs, timed or not, include those on the perfect crystal, and the semilocal search for the defect's structures."]}}